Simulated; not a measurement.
{"formula": "Ti9SnO20", "space_group": "C2/m", "property": "Seebeck coefficient against doping and temperature", "of": {"carriers": "holes"}, "method": {"name": "Boltzmann equation at a constant relaxation time, on r²SCAN's bands with spin–orbit coupling", "program": "The DFT code and BoltzTraP2 26.3.1", "known_error": "In our only tests with gaps over 1 eV in r²SCAN, on three oxides and TiCoSb, whose gaps reach 2.2 eV, it fell short of all 14 measured coefficients, typically by a third."}, "notes": ["But for a few atoms, the crystal's cell is nearly 5 copies of a smaller one. The smaller cell's bands and phonon branches are folded into this one's zone, so a gap may be direct, or a state or mode lie at Γ, only by that folding.", "BoltzTraP2 interpolated the bands from 193 k-points that symmetry leaves distinct, and misses further points near the edges by about 5 meV.", "Each mass is that of one parabolic band with as many holes and the same conductivity or Seebeck coefficient.", "The values without an axis are for grains of all orientations side by side. In so low a symmetry the axes are the conductivity's principal ones, which are found anew at each doping and temperature.", "While one sign of carrier conducts, the coefficient depends on how the relaxation time changes with energy, and not on its length. The second set of values has scattering in proportion to the density of states, which in doped crystals missed measurements by more, nearly always falling short, and sometimes had the wrong sign.", "The highest power factor is sought among the dopings of 10¹⁷ to 10²¹ per cm³ that give the coefficient the carriers' own sign, and leave the Fermi level within 0.5 eV of the gap.", "Doping only moves the Fermi level in the static crystal's bands, which is crude at 10²¹ per cm³. Phonon drag and polarons are left out, and whether the crystal can be so doped or so heated isn't calculated.", "The remaining notes are on the crystal's structure and ground state.", "The gap in r²SCAN is typically 20 to 30% too narrow, by our tests."], "structure": {"cell": {"a": 13.591, "b": 6.521, "c": 7.188, "beta": 94.26}, "sites": [["Ti", "2a", 0, 0, 0], ["Ti", "4i", 0.2007, 0, 0.189], ["Ti", "4i", 0.2067, 0, 0.6928], ["Ti", "4i", 0.4005, 0, 0.4037], ["Ti", "4i", 0.3999, 0, 0.906], ["Sn", "2c", 0, 0, 0.5], ["O", "4g", 0, 0.3058, 0], ["O", "4i", 0.0625, 0, 0.2503], ["O", "4i", 0.139, 0, 0.9441], ["O", "4i", 0.2603, 0, 0.4545], ["O", "4i", 0.3383, 0, 0.1401], ["O", "4i", 0.4611, 0, 0.6543], ["O", "8j", 0.1054, 0.201, 0.6063], ["O", "8j", 0.1989, 0.3051, 0.1995]], "relaxed_in": "r²SCAN", "starting_structure": "a calculated one from the Materials Project"}, "values": {"net_doping_per_cm3": [1e+18, 1e+19, 1e+20, 1e+21], "seebeck_coefficient_microvolt_per_K": {"300 K": [581, 383, 193, 54], "600 K": [665, 467, 271, 95], "900 K": [710, 512, 315, 128]}, "seebeck_coefficient_with_scattering_by_density_of_states_microvolt_per_K": {"300 K": [535, 338, 156, 31], "600 K": [620, 422, 229, 61], "900 K": [665, 467, 270, 88]}, "seebeck_coefficient_by_axis_microvolt_per_K": {"best conducting": {"300 K": [582, 384, 194, 53], "600 K": [667, 469, 273, 102], "900 K": [715, 517, 320, 137]}, "second": {"300 K": [579, 381, 191, 52], "600 K": [660, 462, 266, 88], "900 K": [702, 504, 306, 118]}, "third": {"300 K": [583, 386, 195, 56], "600 K": [668, 470, 274, 96], "900 K": [712, 514, 317, 129]}}, "conductivity_over_relaxation_time_1e18_per_ohm_m_s": {"300 K": [0.015, 0.15, 1.5, 14], "600 K": [0.014, 0.14, 1.4, 13], "900 K": [0.013, 0.13, 1.3, 12]}, "conductivity_over_relaxation_time_by_axis_1e18_per_ohm_m_s": {"best conducting": {"300 K": [0.017, 0.17, 1.7, 16], "600 K": [0.017, 0.17, 1.7, 16], "900 K": [0.016, 0.16, 1.6, 15]}, "second": {"300 K": [0.016, 0.16, 1.6, 15], "600 K": [0.015, 0.15, 1.5, 13], "900 K": [0.014, 0.14, 1.4, 12]}, "third": {"300 K": [0.011, 0.11, 1.1, 11], "600 K": [0.011, 0.11, 1.1, 11], "900 K": [0.011, 0.11, 1.1, 9.8]}}, "fermi_level_below_the_valence_band_top_eV": {"300 K": [-0.11, -0.05, 0.02, 0.18], "600 K": [-0.27, -0.15, -0.03, 0.17], "900 K": [-0.46, -0.28, -0.09, 0.15]}, "conductivity_mass_in_electron_masses": {"300 K": [1.9, 1.9, 1.9, 2.0], "600 K": [2.0, 2.0, 2.0, 2.1], "900 K": [2.1, 2.1, 2.1, 2.3]}, "seebeck_mass_in_electron_masses": {"300 K": [2.0, 2.0, 2.0, 1.8], "600 K": [1.9, 1.9, 1.9, 1.7], "900 K": [1.8, 1.8, 1.8, 1.6]}, "highest_power_factor_over_relaxation_time_1e10_W_per_m_K2_s": {"300 K": 6.0, "600 K": 14, "900 K": 21}, "doping_at_that_power_factor_per_cm3": {"300 K": 2e+20, "600 K": 4e+20, "900 K": 6e+20}, "seebeck_coefficient_at_that_power_factor_microvolt_per_K": {"300 K": 138, "600 K": 155, "900 K": 166}, "gap_of_these_bands_eV": 2.27}, "ground_state": {"method": "r²SCAN", "program": "dft", "energy_above_hull_meV_per_atom": 23, "magnetic_order": "none"}, "notes_on_the_results": {"notes": ["The bands have a gap of 2.27 eV, against a gap of 2.27 eV without spin–orbit coupling.", "Within 0.3 eV of their top, the valence bands have maxima at Γ (one valley)."]}, "run_times": {"this_property": ["r²SCAN+SOC single point with band energies, 3 runs (30 atoms, 36 k-points): from 40 s (bands at 44 k-points) to 71 s (bands at 94 k-points) on 16 vCPUs (AMD EPYC), summing to 3.0 min.", "BoltzTraP2, band interpolation and Boltzmann transport (30 atoms, 27 bands, 193 irreducible k-points): 5 s on 4 vCPUs (AMD EPYC).", "BoltzTraP2, band interpolation and search for valleys (30 atoms, 27 bands, 193 irreducible k-points): 3 s on 4 vCPUs (AMD EPYC).", "Together these used 49 vCPU-minutes."]}}